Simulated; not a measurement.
{"formula": "NbO2", "space_group": "P2_1/c", "property": "pair of antisites", "of": {"defect": "Nb and O on each other's sites", "charge": 0}, "method": {"name": "r²SCAN supercell, relaxed in a fixed cell", "program": "dft", "known_error": "It wasn't checked against measurement; in our tests larger cells changed it by up to 0.52 eV, and may change it by more where the two atoms aren't neighbours or leave their sites."}, "notes": ["Only the neutral defect was calculated, though in a crystal with a gap a charged one may cost less.", "An element's sites are numbered in the order in which the structure lists them."], "caution": "The crystal's structure or ground state is in some doubt; see the notes after the results.", "values": {"energy_to_exchange_two_nearby_atoms_eV": null}, "structure": {"cell": {"a": 5.692, "b": 4.845, "c": 5.7, "beta": 116.53}, "sites": [["Nb", "4e", 0.2309, 0.0227, 0.2156], ["O", "4e", 0.1242, 0.7281, 0.404], ["O", "4e", 0.4045, 0.1997, 0.6083]], "relaxed_in": "r²SCAN", "starting_structure": "a calculated one from the Open Quantum Materials Database"}, "ground_state": {"method": "r²SCAN", "program": "dft", "energy_above_hull_meV_per_atom": 0, "magnetic_order": "none"}, "notes_on_the_results": {"notes": ["Its energy isn't settled. With both atoms back on their own sites, the supercell doesn't return to the crystal's state, but stays 0.42 eV above it. A pair that lies 4.06 eV above the cheapest fails a check. Of the 28 atoms over 5.0 Å away, it moves 1 by more than the 0.5 Å that is allowed. The largest such move is Nb's 0.55 Å, so the supercell may be too small for it, or the crystal unstable. With both atoms back on their own sites, the supercell doesn't return to the crystal's state, but stays 0.55 eV above it. In a supercell of 96 atoms that repeats every 11.4 Å, the calculation gave 4.96 eV for the exchange of Nb–O1 (2.01 Å). Relaxed again without the swap, the supercell stays 0.42 eV above the undistorted crystal, so the swap is set against the undistorted one, with only 0.05 eV taken off for that. A lone swap's energy in this crystal may be very different, so nothing here counts as a value. Nb–O2 (2.18 Å), Nb–O1 (2.08 Å), Nb–O2 (1.92 Å), Nb–O1 (2.04 Å), Nb–O2 (2.15 Å), Nb–O1 (3.41 Å), Nb–O2 (3.60 Å), Nb–O2 (3.76 Å), Nb–O2 (3.80 Å) and Nb–O1 (3.71 Å) don't count, since on relaxing one of the two atoms goes back to its own site, or to another site of its element, or a like atom takes the site that it left. But the exchange of Nb–O2 (2.18 Å) then leaves another defect, with an atom of Nb 2.4 Å from the nearest Nb site. That takes only about 3.6 eV, on the relaxation's k-points and with no further check, so the crystal may disorder more easily than its swap suggests.", "The remaining notes are on the crystal's structure and ground state.", "In r²SCAN, a gap as narrow as this crystal's is often half the real one, or less."]}, "run_times": {"this_property": ["The learned potential PET-OMat, relaxations of a supercell with an antisite pair, 2 runs (96 atoms): 68 s (6 defect positions) and 4.2 min (9 defect positions) on 16 vCPUs.", "r²SCAN relaxation in a fixed cell, 22 runs (96 atoms, 8 k-points): from 86 s (9 steps) to 6.7 min (43 steps) on 16 vCPUs (AMD EPYC), summing to 68 min.", "r²SCAN single point, 36 runs (96 atoms): from 66 s to 2.2 min (both of those: 8 k-points, spin-polarised) on 16 vCPUs (AMD EPYC), summing to 53 min.", "r²SCAN single point (12 atoms, 64 k-points): 9 s on 4 vCPUs (AMD EPYC).", "Together these used 34 vCPU-hours.", "Its runs, timed or not, include those on the perfect crystal."]}}